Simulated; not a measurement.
{"molecule": "AlH2Et", "what": "The cross section and rate for the ionisation of ethyldihydridoaluminium by electrons, with its polarisability, in the gas", "formula": "C2H7Al", "ligands": {"Et": "ethyl"}, "about": "Each species is calculated as one molecule in vacuum, in its lowest form found. Molecules are chosen to fill series, and some have never been made.", "series": ["The ions of MH2Et, in the gas", "The ions of AlEtX2, in the gas", "The ions of AlH2X, in the gas", "The ions of AlHₙEt, in the gas", "The ions of AlH₃₋ₙEtₙ, in the gas"], "method": {"structure": "The lowest form found of the neutral, a singlet, from starts that the learned potential OrbMol-v2 proposed. It was relaxed in ωB97X-D3(BJ), in PySCF.", "cross_section": "The binary-encounter-Bethe (BEB) model of Kim and Rudd (Phys. Rev. A 50, 3954), a formula with no fitted constant, on the binding and kinetic energies of Hartree–Fock orbitals from PySCF 2.15.1. Those are in def2-TZVP. The level with the largest share (98%) of the orbital that ωB97X-D3(BJ)'s ion lacks is moved to ωB97M-V's vertical ionisation energy, as is any that lies above that, and the others keep Hartree–Fock's energies, which are often too deep. The rates depend strongly on those levels, so they're rougher than the peak. It's the total over all the ions that a collision gives, but leaves out excitation followed by autoionisation. Orbitals of like energies are listed together. Atoms beyond Ne have that basis uncontracted, and SBKJC core potentials, after Huo and Kim (Chem. Phys. Lett. 319, 576). Ionisation from those cores is left out.", "on_G₀W₀'s_levels": "The same sum, on ωB97X-D3(BJ)'s orbitals in that basis, with their binding energies from PySCF's G₀W₀ (density-fitted, by analytic continuation), and with no level moved. Each estimates a band of the photoelectron spectrum, without spin–orbit coupling, though beyond about 20 eV a real band often breaks up into satellites. Levels that DFT puts deeper than 40 eV only keep DFT's energies, and are marked so. A level's make-up is Löwdin's, in the free atoms' orbitals.", "dipole_and_polarisability": "ωB97M-V without its VV10 term, in PySCF, with all electrons in x2c-TZVPPall and diffuse functions. The polarisability is the electronic part alone, from the dipole in small static fields."}, "checks_against_measurements": ["On 13 measured peak cross sections of main-group molecules (etchants, CO2 and halides of Si, Ga, Ge and Sn), BEB on Hartree–Fock's levels is off by a mean of 1.54 Å² (20.6%), and it misses the limits that were set beforehand (20% in values, 50% in their differences, and 85% of those with the right sign). Its mean signed error is -9.8%, and its largest is 3.71 Å². Its differences between related molecules are 38% off, and 10 of the 11 that are clearly not zero have the right sign. On those 13, BEB on G₀W₀'s levels is off by 22.7%, and misses the limits too. On 7 more (alcohols, oxides of nitrogen and C2H2), which are too few to judge, the two are off by 12.5% and 20.6%, or 16.1% and 19.5% with a rough value for SiMe4.", "The rates, and the cross sections away from the peak, aren't checked.", "On 240 measured photoelectron bands up to 20 eV, of 50 small closed-shell molecules with no metal (matched in order), G₀W₀ is off by a mean of 0.24 eV (1.6%) and at most 1.0 eV, which passes the limit of 3% that was set beforehand. On 58 measured first bands of closed shells, many with heavy atoms, G₀W₀ is off by a mean of 0.15 eV (1.3%) and at most 0.5 eV, which passes the limit of 3% that was set beforehand. Radicals' aren't checked.", "On 16 measured polarisabilities (of hydrides, halides, three metallocenes and OsO4), ωB97M-V is off by a mean of 0.31 Å³ (3.6%), which passes the limit of 6% that was set beforehand, as do its trends. It had no case like this one, so this counts as unchecked."], "vertical_ionisation_energy_eV": {"ωB97M-V": 9.86, "PBE0-D3(BJ)": 9.65, "r²SCAN-D4": 9.52, "B2GP-PLYP-D3(BJ)": 9.83, "CCSD(T)": 9.95}, "Hartree–Fock_orbitals_[binding_eV,kinetic_eV,electrons]": [[10.6, 25.6, 2, "moved to the ionisation energy"], [11.5, 13.4, 2], [13.2, 27.4, 2], [13.7, 28.8, 2], [14.5, 17.4, 2], [15.9, 20.3, 2], [16.1, 23.7, 2], [22.5, 32.7, 2], [27.4, 33.9, 2], [304.9, 435.9, 4]], "BEB_cross_section_Å²": {"10 eV": 0.0209, "12 eV": 0.415, "15 eV": 1.53, "20 eV": 3.98, "30 eV": 7.18, "50 eV": 9.42, "70 eV": 9.68, "100 eV": 9.15, "200 eV": 6.95, "500 eV": 3.94, "1000 eV": 2.35}, "its_peak": {"eV": 66, "Å²": 9.69}, "BEB_rate_coefficient_for_Maxwellian_electrons_m³_per_s": {"kT = 2 eV": {"value": 2.5e-16, "with_the_methods'_highest_and_lowest_ionisation_energies": [2.4e-16, 2.8e-16]}, "kT = 3 eV": {"value": 2.1e-15, "with_the_methods'_highest_and_lowest_ionisation_energies": [2.1e-15, 2.3e-15]}, "kT = 5 eV": {"value": 1.4e-14, "with_the_methods'_highest_and_lowest_ionisation_energies": [1.4e-14, 1.5e-14]}, "kT = 10 eV": {"value": 7.2e-14, "with_the_methods'_highest_and_lowest_ionisation_energies": [7.1e-14, 7.4e-14]}}, "on_G₀W₀'s_levels": {"G₀W₀_levels_[binding_eV,kinetic_eV,electrons,make-up]": [[10.2, 26.1, 2, "57% C 2p, 25% H 1s"], [11.2, 13.7, 2, "66% H 1s, 29% Al 3p"], [12.6, 28.0, 2, "52% C 2p, 46% H 1s"], [13.0, 29.3, 2, "65% C 2p, 27% H 1s"], [13.9, 19.2, 2, "40% H 1s, 34% C 2p"], [15.0, 18.9, 2, "53% C 2p, 29% H 1s"], [15.3, 24.1, 2, "64% C 2p, 31% H 1s"], [20.2, 33.5, 2, "39% C 2s, 36% H 1s"], [24.0, 34.7, 2, "60% C 2s, 29% H 1s"], [279.1, 435.5, 4, "99% C 1s", "DFT's"]], "BEB_cross_section_Å²": {"12 eV": 0.392, "15 eV": 1.67, "20 eV": 4.34, "30 eV": 7.77, "50 eV": 10.1, "70 eV": 10.3, "100 eV": 9.69, "200 eV": 7.33, "500 eV": 4.14, "1000 eV": 2.47}, "its_peak": {"eV": 64, "Å²": 10.3}, "BEB_rate_coefficient_for_Maxwellian_electrons_m³_per_s": {"kT = 2 eV": 2.5e-16, "kT = 3 eV": 2.2e-15, "kT = 5 eV": 1.5e-14, "kT = 10 eV": 7.7e-14}, "agreement": "Its first level, at 10.15 eV, is 3% above ωB97M-V's vertical ionisation energy. Its peak is 6% above that on Hartree–Fock's levels, and its rate at kT = 3 eV is 6% above theirs."}, "in_ωB97M-V": {"dipole_moment_D": 0.75, "mean_polarisability_Å³": 8.29}, "atoms_in_ωB97X-D3(BJ)_Å": "Al 0.000 0.000 0.000; H -0.826 1.294 0.407; H -0.521 -0.910 -1.193; C 2.060 0.486 2.080; C 1.644 -0.468 0.950; H 2.221 1.502 1.706; H 1.286 0.554 2.850; H 2.984 0.168 2.571; H 1.528 -1.489 1.339; H 2.450 -0.553 0.208", "run_times": ["ωB97X-D3(BJ) relaxations of a neutral species, with its vibrations, and its single points in four functionals and with spin–orbit coupling, and its ions at that structure, its Hartree–Fock orbitals and its dipole in small fields, in PySCF (10 atoms): 176 s on 4 vCPUs (AMD EPYC).", "ωB97X-D3(BJ) single points of a neutral and its cation, with the neutral's Hartree–Fock orbitals and G0W0 levels, in PySCF (10 atoms): 29 s on 4 vCPUs (Intel Xeon)."]}